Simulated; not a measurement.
{"material": "amorphous In₂O₃ on InP", "family": "amorphous insulators on silicon, germanium and other cubic channels", "design": {"channel": "InP", "host": "In", "guest": null, "share": 0.1, "nitrogen": 0}, "what": "one periodic stack of amorphous In₂O₃ and InP(001), with two interfaces", "formula": "In112O108P40", "method": "A stack is periodic, with two abrupt interfaces on InP(001), and has no native oxide, interlayer, hydrogen or fixed charge. Both of the channel's faces end in In. The insulator has just enough extra anions to take the electrons of the faces' cut bonds. The insulator was melted and quenched between the faces by the learned potential PET-MAD, with every mass set to 25 u, under restraints that keep the channel whole, its back bonds free of anions, the anions apart and the film unpolarised. Then r²SCAN relaxed it for up to about eight steps at one k-point, with the channel's inner planes held, and lined up the two sides by the potentials at their atoms. The insulator's edges are medians over 6 cells of the glass alone, which PET-MAD quenched and r²SCAN relaxed. They are from PBE0 with 1/ε∞ of exact exchange, in one snapshot of PET-MAD's zero-point and 300 K vibrations. The channel's edges are HSE06's at r²SCAN's lattice, with the valence edge raised as spin–orbit coupling raises r²SCAN's. The code is our DFT code, but for the channel's lattice and spin–orbit shift and the glass's ε∞, which are VASP's.", "check_against_measurements": {"summary": "This method failed its check, against internal photoemission from one group on 12 channels and photoemission from seven groups on silicon. Between channels, a change in the insulator's conduction edge over the channel's valence edge was 0.68 eV off (root mean square), where 0.5 was allowed and predicting no change gives 0.70. A change of insulator was 0.69 eV off for electrons, against 0.64, and 0.87 for holes, against 0.92. Without silica, both were about twice as far off as predicting no change. Against internal photoemission, the conduction edges of insulators other than silica lay 0.5 eV too low on silicon, on average, and 0.5 eV too high on germanium. Barriers for holes were 0.7 eV too high on average, and Al₂O₃'s and HfO₂'s on silicon 0.9 to 2.3 eV too high. Nine of the alloy channels weren't compared, SiGe among them. The channel's gap, which the barrier for electrons subtracts, is unchecked, as are the density, the permittivity and the bonds.", "properties": {}}, "caveats": ["The potential feels no long-range field, and it sets where the ions near the interface end up, and so the interface's dipole. Melting eight pairs again in r²SCAN moved their mean barriers by up to 0.7 eV, and the standard errors leave that out.", "A stack has a gap if r²SCAN gives it over 0.3 eV at its one k-point. The others are averaged in, and the mean is unsound if they are the majority.", "By our own rule, a cell is partly crystallised if its cations' strongest Bragg peak is over half a perfect crystal's. Glassy ones have 0.15 to 0.4 of it, and some lie between.", "The hybrid's gaps of these glasses can miss those of real films by about 2 eV either way. Silica's is 9.9 eV against a measured 8.9 (Afanas'ev and Stesmans, 2000)."], "this_stack": {"electron_barrier_ev": -0.962, "hole_barrier_ev": 1.987, "r2scan_gap_at_one_k_point_ev": 0.61}, "mean_of_all_stacks": {"electron_barrier_ev": null, "hole_barrier_ev": null, "percent_with_a_gap": 40.0}, "partly_crystallised": false, "strongest_bragg_peak_of_the_cations": 0.247, "mean_atom_of_the_channel_faces": {"bonds_to_insulator_anions": 2.5, "bonds_to_insulator_cations": 0.125, "bonds_along_the_face": 0.0, "share_with_under_four_bonds": 0.0}, "largest_force_left_ev_angstrom": 0.219, "quench_ps": 13.8, "structure_from_learned_potential": {"lattice_angstrom": [[11.81, 0.0, 0.0], [0.0, 11.81, 0.0], [0.0, 0.0, 34.402]], "sites_fractional": [["In", 0.961, 0.0067, 0.4268], ["In", 0.2169, 0.2389, 0.4303], ["In", 0.9821, 0.4926, 0.4341], ["In", 0.2706, 0.7842, 0.4297], ["In", 0.4745, 0.017, 0.4455], ["In", 0.7599, 0.2507, 0.4298], ["In", 0.502, 0.5189, 0.4252], ["In", 0.7548, 0.7677, 0.4335], ["P", 0.1176, 0.3817, 0.3858], ["P", 0.3691, 0.129, 0.3917], ["P", 0.1213, 0.8845, 0.3876], ["P", 0.3667, 0.6358, 0.3857], ["P", 0.6283, 0.3801, 0.3878], ["P", 0.8656, 0.1316, 0.3778], ["P", 0.6201, 0.8934, 0.3926], ["P", 0.8724, 0.63, 0.3884], ["In", 0.0035, 0.2544, 0.3419], ["In", 0.2509, 0.0017, 0.3444], ["In", 0.0022, 0.75, 0.3452], ["In", 0.2487, 0.5005, 0.344], ["In", 0.5011, 0.2519, 0.3462], ["In", 0.7422, 0.9936, 0.3426], ["In", 0.5071, 0.759, 0.3465], ["In", 0.7525, 0.5036, 0.3442], ["P", 0.125, 0.125, 0.3004], ["P", 0.375, 0.375, 0.3004], ["P", 0.125, 0.625, 0.3004], ["P", 0.375, 0.875, 0.3004], ["P", 0.625, 0.125, 0.3004], ["P", 0.875, 0.375, 0.3004], ["P", 0.625, 0.625, 0.3004], ["P", 0.875, 0.875, 0.3004], ["In", 0.0, 0.0, 0.2575], ["In", 0.25, 0.25, 0.2575], ["In", 0.0, 0.5, 0.2575], ["In", 0.25, 0.75, 0.2575], ["In", 0.5, 0.0, 0.2575], ["In", 0.75, 0.25, 0.2575], ["In", 0.5, 0.5, 0.2575], ["In", 0.75, 0.75, 0.2575], ["P", 0.125, 0.375, 0.2146], ["P", 0.375, 0.125, 0.2146], ["P", 0.125, 0.875, 0.2146], ["P", 0.375, 0.625, 0.2146], ["P", 0.625, 0.375, 0.2146], ["P", 0.875, 0.125, 0.2146], ["P", 0.625, 0.875, 0.2146], ["P", 0.875, 0.625, 0.2146], ["In", 0.0, 0.25, 0.1716], ["In", 0.25, 0.0, 0.1716], ["In", 0.0, 0.75, 0.1716], ["In", 0.25, 0.5, 0.1716], ["In", 0.5, 0.25, 0.1716], ["In", 0.75, 0.0, 0.1716], ["In", 0.5, 0.75, 0.1716], ["In", 0.75, 0.5, 0.1716], ["P", 0.125, 0.125, 0.1287], ["P", 0.375, 0.375, 0.1287], ["P", 0.125, 0.625, 0.1287], ["P", 0.375, 0.875, 0.1287], ["P", 0.625, 0.125, 0.1287], ["P", 0.875, 0.375, 0.1287], ["P", 0.625, 0.625, 0.1287], ["P", 0.875, 0.875, 0.1287], ["In", 0.0063, 0.997, 0.0819], ["In", 0.253, 0.2405, 0.0825], ["In", 0.0077, 0.4913, 0.0872], ["In", 0.2545, 0.7512, 0.0832], ["In", 0.4997, 0.9973, 0.0846], ["In", 0.7478, 0.2519, 0.0859], ["In", 0.5022, 0.4988, 0.0864], ["In", 0.7556, 0.7478, 0.085], ["P", 0.108, 0.3563, 0.0409], ["P", 0.3903, 0.1275, 0.0379], ["P", 0.1428, 0.881, 0.0344], ["P", 0.388, 0.6263, 0.0437], ["P", 0.6268, 0.3793, 0.0418], ["P", 0.8713, 0.1287, 0.0431], ["P", 0.618, 0.8607, 0.0437], ["P", 0.899, 0.6275, 0.0461], ["In", 0.9454, 0.2777, 0.9932], ["In", 0.2948, 0.9951, 0.988], ["In", 0.045, 0.7154, 0.9984], ["In", 0.2647, 0.4768, 0.013], ["In", 0.5201, 0.2542, 0.9916], ["In", 0.7216, 0.0115, 0.008], ["In", 0.5267, 0.7253, 0.9889], ["In", 0.7638, 0.5104, 0.0062], ["O", 0.5584, 0.2068, 0.5416], ["O", 0.7437, 0.1159, 0.7385], ["In", 0.667, 0.5994, 0.5952], ["In", 0.9493, 0.5546, 0.537], ["O", 0.4036, 0.8407, 0.6424], ["O", 0.49, 0.4743, 0.7744], ["In", 0.0678, 0.4363, 0.8723], ["O", 0.5822, 0.4336, 0.5857], ["O", 0.6958, 0.6571, 0.9838], ["In", 0.2661, 0.6169, 0.933], ["O", 0.3183, 0.1379, 0.5774], ["O", 0.7917, 0.9528, 0.9558], ["O", 0.1769, 0.3842, 0.821], ["O", 0.907, 0.2099, 0.7834], ["O", 0.4965, 0.6504, 0.6099], ["O", 0.846, 0.1123, 0.4655], ["O", 0.5024, 0.2963, 0.9304], ["In", 0.7028, 0.5791, 0.498], ["O", 0.4763, 0.2526, 0.7408], ["O", 0.1887, 0.7088, 0.5915], ["In", 0.5718, 0.4083, 0.7249], ["In", 0.1591, 0.0785, 0.5911], ["In", 0.0622, 0.8249, 0.5919], ["O", 0.5686, 0.9774, 0.497], ["O", 0.1513, 0.5031, 0.6546], ["In", 0.4215, 0.1597, 0.6858], ["O", 0.5104, 0.4078, 0.8553], ["O", 0.2666, 0.0942, 0.9353], ["In", 0.9839, 0.6793, 0.8888], ["O", 0.1018, 0.7319, 0.7777], ["O", 0.367, 0.758, 0.7139], ["O", 0.9141, 0.8505, 0.4517], ["In", 0.2568, 0.8765, 0.6729], ["O", 0.5585, 0.6351, 0.5307], ["In", 0.796, 0.6939, 0.6842], ["In", 0.8091, 0.2273, 0.8374], ["In", 0.3924, 0.6225, 0.7605], ["O", 0.4374, 0.6077, 0.9529], ["O", 0.6461, 0.4092, 0.4954], ["O", 0.6577, 0.5371, 0.9028], ["In", 0.6292, 0.4564, 0.814], ["In", 0.1038, 0.881, 0.8129], ["O", 0.6682, 0.8543, 0.8367], ["In", 0.2349, 0.4599, 0.4985], ["O", 0.8661, 0.8724, 0.6976], ["In", 0.3368, 0.4164, 0.8439], ["O", 0.4234, 0.8467, 0.5432], ["In", 0.4643, 0.8947, 0.7385], ["In", 0.2651, 0.771, 0.5382], ["O", 0.7257, 0.7784, 0.4985], ["O", 0.3823, 0.3758, 0.5349], ["O", 0.2959, 0.5951, 0.5338], ["In", 0.7024, 0.0969, 0.5032], ["O", 0.0064, 0.1295, 0.6172], ["In", 0.8598, 0.5314, 0.7905], ["O", 0.011, 0.8387, 0.861], ["In", 0.1318, 0.5535, 0.7887], ["O", 0.1639, 0.5924, 0.98], ["O", 0.7855, 0.5212, 0.555], ["O", 0.9422, 0.5103, 0.9059], ["O", 0.9555, 0.7365, 0.9486], ["O", 0.1086, 0.5796, 0.469], ["O", 0.388, 0.4141, 0.4577], ["In", 0.1852, 0.5337, 0.5951], ["O", 0.8277, 0.3888, 0.9677], ["O", 0.6116, 0.6441, 0.4496], ["O", 0.3055, 0.2956, 0.6893], ["O", 0.8713, 0.8865, 0.7908], ["In", 0.7152, 0.7757, 0.7818], ["O", 0.9781, 0.0907, 0.7076], ["O", 0.299, 0.5893, 0.8145], ["In", 0.6452, 0.6975, 0.8728], ["O", 0.273, 0.8885, 0.8339], ["O", 0.4177, 0.8431, 0.4555], ["O", 0.6045, 0.1855, 0.4597], ["O", 0.4896, 0.7599, 0.7806], ["O", 0.5003, 0.2171, 0.6347], ["In", 0.4985, 0.3092, 0.491], ["O", 0.8413, 0.0686, 0.8707], ["In", 0.7814, 0.7776, 0.9481], ["In", 0.8934, 0.0354, 0.7592], ["O", 0.284, 0.784, 0.9129], ["In", 0.9941, 0.7739, 0.7313], ["In", 0.4441, 0.5337, 0.562], ["O", 0.3617, 0.2274, 0.8679], ["O", 0.1399, 0.3197, 0.9147], ["O", 0.4542, 0.0115, 0.7854], ["O", 0.1918, 0.2069, 0.7621], ["In", 0.1449, 0.0622, 0.7275], ["In", 0.0517, 0.1712, 0.9015], ["In", 0.843, 0.9005, 0.853], ["In", 0.1747, 0.0186, 0.5003], ["O", 0.9946, 0.5601, 0.8295], ["O", 0.4621, 0.994, 0.8781], ["O", 0.6455, 0.9051, 0.7506], ["In", 0.0819, 0.2076, 0.8091], ["O", 0.6862, 0.7729, 0.5873], ["In", 0.6967, 0.9532, 0.6954], ["O", 0.0571, 0.1228, 0.5353], ["In", 0.4428, 0.0442, 0.5414], ["O", 0.2988, 0.0355, 0.699], ["O", 0.3381, 0.4482, 0.6096], ["O", 0.0032, 0.4814, 0.7535], ["In", 0.7933, 0.4237, 0.9045], ["In", 0.5415, 0.7887, 0.4968], ["O", 0.9668, 0.7391, 0.541], ["In", 0.3092, 0.3269, 0.7503], ["In", 0.0176, 0.4954, 0.6941], ["In", 0.7758, 0.1122, 0.9276], ["O", 0.8287, 0.6751, 0.7475], ["O", 0.0651, 0.0276, 0.7826], ["O", 0.3296, 0.463, 0.9027], ["O", 0.9808, 0.2754, 0.8563], ["In", 0.4177, 0.2872, 0.5871], ["O", 0.1353, 0.0945, 0.8562], ["O", 0.7515, 0.5536, 0.6465], ["O", 0.9397, 0.1673, 0.9459], ["O", 0.1544, 0.6099, 0.8833], ["O", 0.9097, 0.888, 0.6041], ["O", 0.5338, 0.0336, 0.7038], ["O", 0.6331, 0.1989, 0.8193], ["O", 0.7865, 0.409, 0.8382], ["In", 0.8983, 0.1433, 0.5718], ["O", 0.1789, 0.822, 0.484], ["O", 0.1754, 0.9264, 0.5535], ["O", 0.6408, 0.7761, 0.6779], ["O", 0.5486, 0.0022, 0.5879], ["O", 0.4678, 0.5318, 0.6936], ["O", 0.4679, 0.742, 0.8642], ["O", 0.4213, 0.8785, 0.9755], ["In", 0.0167, 0.7347, 0.4796], ["In", 0.3145, 0.461, 0.6725], ["In", 0.641, 0.1226, 0.6168], ["O", 0.0898, 0.4663, 0.551], ["In", 0.5834, 0.1179, 0.7661], ["O", 0.72, 0.2564, 0.8945], ["O", 0.0953, 0.1038, 0.4534], ["In", 0.5024, 0.4758, 0.9197], ["O", 0.133, 0.9429, 0.6333], ["In", 0.8215, 0.2806, 0.7318], ["In", 0.2854, 0.7219, 0.8555], ["O", 0.8826, 0.5893, 0.4815], ["O", 0.151, 0.3161, 0.48], ["O", 0.9062, 0.3623, 0.6848], ["O", 0.7838, 0.0227, 0.5502], ["O", 0.9014, 0.3441, 0.4515], ["O", 0.7032, 0.6218, 0.8161], ["O", 0.9708, 0.6613, 0.6826], ["In", 0.5438, 0.2312, 0.8724], ["In", 0.8077, 0.8462, 0.553], ["O", 0.6506, 0.1379, 0.9729], ["O", 0.6062, 0.7853, 0.9292], ["O", 0.8126, 0.7497, 0.8872], ["O", 0.7583, 0.257, 0.6026], ["O", 0.8426, 0.2545, 0.5289], ["In", 0.5185, 0.8314, 0.5961], ["In", 0.3071, 0.282, 0.9289], ["In", 0.7023, 0.3479, 0.5502], ["In", 0.767, 0.3782, 0.6473], ["In", 0.9435, 0.9961, 0.6557], ["In", 0.9856, 0.2291, 0.4889], ["O", 0.3431, 0.0719, 0.4907], ["O", 0.7622, 0.0436, 0.6494], ["O", 0.2629, 0.4987, 0.7394], ["O", 0.1229, 0.8844, 0.7124], ["In", 0.4829, 0.698, 0.6698], ["O", 0.7301, 0.4202, 0.7603], ["In", 0.2968, 0.0514, 0.8729], ["O", 0.6738, 0.3084, 0.6913], ["In", 0.4914, 0.8886, 0.8271], ["In", 0.4487, 0.8536, 0.9167], ["O", 0.3534, 0.3513, 0.983]]}, "structure_after_r2scan": {"lattice_angstrom": [[11.81, 0.0, 0.0], [0.0, 11.81, 0.0], [0.0, 0.0, 34.402]], "sites_fractional": [["In", 0.9824, 0.9886, 0.418], ["In", 0.2161, 0.2308, 0.4293], ["In", 0.9965, 0.4973, 0.4286], ["In", 0.253, 0.7446, 0.4342], ["In", 0.4568, 0.9941, 0.4446], ["In", 0.7543, 0.2727, 0.4402], ["In", 0.5043, 0.5219, 0.4236], ["In", 0.7545, 0.7757, 0.4332], ["P", 0.1201, 0.3738, 0.3842], ["P", 0.3687, 0.1233, 0.3921], ["P", 0.1325, 0.8681, 0.3861], ["P", 0.3663, 0.631, 0.3841], ["P", 0.6308, 0.3791, 0.3892], ["P", 0.8604, 0.1337, 0.3859], ["P", 0.6149, 0.893, 0.3931], ["P", 0.8702, 0.6319, 0.3889], ["In", 0.9948, 0.2458, 0.3428], ["In", 0.2517, 0.0006, 0.3438], ["In", 0.9995, 0.7473, 0.3437], ["In", 0.2479, 0.497, 0.3426], ["In", 0.5012, 0.2498, 0.3466], ["In", 0.7442, 0.9987, 0.3443], ["In", 0.506, 0.7584, 0.3458], ["In", 0.7525, 0.503, 0.344], ["P", 0.125, 0.125, 0.3004], ["P", 0.375, 0.375, 0.3004], ["P", 0.125, 0.625, 0.3004], ["P", 0.375, 0.875, 0.3004], ["P", 0.625, 0.125, 0.3004], ["P", 0.875, 0.375, 0.3004], ["P", 0.625, 0.625, 0.3004], ["P", 0.875, 0.875, 0.3004], ["In", 0.0, 0.0, 0.2575], ["In", 0.25, 0.25, 0.2575], ["In", 0.0, 0.5, 0.2575], ["In", 0.25, 0.75, 0.2575], ["In", 0.5, 0.0, 0.2575], ["In", 0.75, 0.25, 0.2575], ["In", 0.5, 0.5, 0.2575], ["In", 0.75, 0.75, 0.2575], ["P", 0.125, 0.375, 0.2146], ["P", 0.375, 0.125, 0.2146], ["P", 0.125, 0.875, 0.2146], ["P", 0.375, 0.625, 0.2146], ["P", 0.625, 0.375, 0.2146], ["P", 0.875, 0.125, 0.2146], ["P", 0.625, 0.875, 0.2146], ["P", 0.875, 0.625, 0.2146], ["In", 0.0, 0.25, 0.1716], ["In", 0.25, 0.0, 0.1716], ["In", 0.0, 0.75, 0.1716], ["In", 0.25, 0.5, 0.1716], ["In", 0.5, 0.25, 0.1716], ["In", 0.75, 0.0, 0.1716], ["In", 0.5, 0.75, 0.1716], ["In", 0.75, 0.5, 0.1716], ["P", 0.125, 0.125, 0.1287], ["P", 0.375, 0.375, 0.1287], ["P", 0.125, 0.625, 0.1287], ["P", 0.375, 0.875, 0.1287], ["P", 0.625, 0.125, 0.1287], ["P", 0.875, 0.375, 0.1287], ["P", 0.625, 0.625, 0.1287], ["P", 0.875, 0.875, 0.1287], ["In", 0.0051, 0.9982, 0.0821], ["In", 0.2511, 0.2422, 0.0827], ["In", 0.0052, 0.4929, 0.0868], ["In", 0.2499, 0.7548, 0.0836], ["In", 0.4973, 0.0007, 0.0847], ["In", 0.7476, 0.2525, 0.0858], ["In", 0.5018, 0.4984, 0.0868], ["In", 0.7537, 0.7495, 0.0856], ["P", 0.1012, 0.3525, 0.0403], ["P", 0.3889, 0.1311, 0.0369], ["P", 0.1391, 0.8827, 0.0336], ["P", 0.3803, 0.6236, 0.0451], ["P", 0.6259, 0.3809, 0.0412], ["P", 0.8696, 0.1283, 0.0422], ["P", 0.6153, 0.8629, 0.0442], ["P", 0.8941, 0.6295, 0.0454], ["In", 0.9355, 0.2782, 0.9922], ["In", 0.292, 0.9954, 0.9887], ["In", 0.0375, 0.7184, 0.9982], ["In", 0.2542, 0.4773, 0.0141], ["In", 0.5208, 0.2562, 0.9914], ["In", 0.7188, 0.0123, 0.0077], ["In", 0.5121, 0.7258, 0.9952], ["In", 0.7575, 0.5161, 0.0052], ["O", 0.5865, 0.207, 0.5448], ["O", 0.7337, 0.1171, 0.7363], ["In", 0.6782, 0.6076, 0.5917], ["In", 0.9455, 0.4715, 0.5267], ["O", 0.3899, 0.8278, 0.6406], ["O", 0.4742, 0.4585, 0.7743], ["In", 0.0603, 0.432, 0.8688], ["O", 0.6063, 0.4334, 0.5923], ["O", 0.6807, 0.6609, 0.9831], ["In", 0.2556, 0.6156, 0.9324], ["O", 0.3131, 0.1336, 0.5764], ["O", 0.7902, 0.9508, 0.956], ["O", 0.1786, 0.3767, 0.8182], ["O", 0.8994, 0.2075, 0.7812], ["O", 0.503, 0.6456, 0.6108], ["O", 0.8248, 0.1495, 0.4785], ["O", 0.5025, 0.3053, 0.9308], ["In", 0.7161, 0.5804, 0.4973], ["O", 0.4717, 0.2389, 0.741], ["O", 0.1772, 0.7007, 0.5892], ["In", 0.5597, 0.3985, 0.7247], ["In", 0.1563, 0.0718, 0.5915], ["In", 0.0562, 0.8243, 0.5905], ["O", 0.5551, 0.9652, 0.4968], ["O", 0.1393, 0.4962, 0.6511], ["In", 0.4218, 0.1545, 0.6834], ["O", 0.506, 0.4103, 0.8547], ["O", 0.256, 0.101, 0.9359], ["In", 0.9789, 0.6785, 0.8891], ["O", 0.0912, 0.7227, 0.7749], ["O", 0.3584, 0.7548, 0.714], ["O", 0.9148, 0.8528, 0.451], ["In", 0.25, 0.8761, 0.6729], ["O", 0.572, 0.6216, 0.5335], ["In", 0.7879, 0.7, 0.6822], ["In", 0.8055, 0.2227, 0.8362], ["In", 0.3879, 0.614, 0.7582], ["O", 0.4318, 0.6269, 0.9496], ["O", 0.668, 0.3997, 0.4927], ["O", 0.6547, 0.5363, 0.9022], ["In", 0.6235, 0.4483, 0.8124], ["In", 0.101, 0.8742, 0.809], ["O", 0.6595, 0.8475, 0.8332], ["In", 0.2411, 0.4655, 0.4944], ["O", 0.857, 0.8757, 0.6967], ["In", 0.3332, 0.4192, 0.8431], ["O", 0.4216, 0.8281, 0.5436], ["In", 0.4659, 0.8847, 0.7373], ["In", 0.2604, 0.7606, 0.5378], ["O", 0.7259, 0.7775, 0.4991], ["O", 0.4051, 0.3694, 0.5379], ["O", 0.3079, 0.5887, 0.5342], ["In", 0.6772, 0.0912, 0.5043], ["O", 0.0085, 0.1317, 0.6171], ["In", 0.8521, 0.5259, 0.7873], ["O", 0.0073, 0.8326, 0.8573], ["In", 0.1246, 0.5436, 0.7836], ["O", 0.1577, 0.5954, 0.9804], ["O", 0.7932, 0.5215, 0.5526], ["O", 0.9366, 0.5075, 0.9029], ["O", 0.9461, 0.7334, 0.9479], ["O", 0.1335, 0.5959, 0.4608], ["O", 0.3953, 0.4259, 0.4609], ["In", 0.1838, 0.5272, 0.5922], ["O", 0.8206, 0.3924, 0.9666], ["O", 0.6122, 0.642, 0.4517], ["O", 0.3135, 0.2963, 0.6884], ["O", 0.8678, 0.8811, 0.787], ["In", 0.7007, 0.7694, 0.7787], ["O", 0.9688, 0.0926, 0.7061], ["O", 0.2908, 0.5836, 0.811], ["In", 0.6424, 0.6929, 0.8698], ["O", 0.2714, 0.8701, 0.8265], ["O", 0.4047, 0.8186, 0.4577], ["O", 0.5855, 0.1845, 0.4605], ["O", 0.5001, 0.745, 0.7763], ["O", 0.5047, 0.2049, 0.6322], ["In", 0.505, 0.3129, 0.4907], ["O", 0.8284, 0.0605, 0.8676], ["In", 0.7709, 0.7769, 0.9462], ["In", 0.8845, 0.0344, 0.7576], ["O", 0.2705, 0.7805, 0.9101], ["In", 0.9832, 0.775, 0.7306], ["In", 0.4517, 0.527, 0.5656], ["O", 0.3636, 0.2267, 0.8694], ["O", 0.1397, 0.323, 0.9116], ["O", 0.4475, 0.9996, 0.7843], ["O", 0.1848, 0.2046, 0.76], ["In", 0.1365, 0.063, 0.7254], ["In", 0.0569, 0.1702, 0.9021], ["In", 0.8374, 0.8933, 0.8494], ["In", 0.1622, 0.0026, 0.4994], ["O", 0.991, 0.5462, 0.8246], ["O", 0.4481, 0.9747, 0.8782], ["O", 0.6447, 0.9138, 0.7507], ["In", 0.078, 0.1993, 0.808], ["O", 0.6861, 0.7824, 0.5881], ["In", 0.6885, 0.9595, 0.6937], ["O", 0.0512, 0.1109, 0.5346], ["In", 0.4179, 0.0169, 0.5408], ["O", 0.2845, 0.0429, 0.6932], ["O", 0.3371, 0.4437, 0.61], ["O", 0.9917, 0.4771, 0.7481], ["In", 0.7881, 0.4207, 0.9039], ["In", 0.5393, 0.7736, 0.4962], ["O", 0.9604, 0.7718, 0.5404], ["In", 0.3071, 0.3204, 0.7497], ["In", 0.9975, 0.4955, 0.6884], ["In", 0.7728, 0.1056, 0.926], ["O", 0.8161, 0.6717, 0.7449], ["O", 0.0583, 0.0256, 0.7815], ["O", 0.3275, 0.468, 0.9019], ["O", 0.9794, 0.2663, 0.8549], ["In", 0.4136, 0.276, 0.5884], ["O", 0.1379, 0.0907, 0.856], ["O", 0.751, 0.5622, 0.6451], ["O", 0.9342, 0.1717, 0.9432], ["O", 0.1453, 0.6036, 0.8814], ["O", 0.9054, 0.8923, 0.6057], ["O", 0.5202, 0.0191, 0.7005], ["O", 0.6264, 0.198, 0.8191], ["O", 0.7815, 0.4033, 0.8365], ["In", 0.9032, 0.1543, 0.5708], ["O", 0.1687, 0.8173, 0.4863], ["O", 0.187, 0.9244, 0.555], ["O", 0.6284, 0.7783, 0.6804], ["O", 0.5322, 0.9956, 0.5856], ["O", 0.4565, 0.5316, 0.6958], ["O", 0.4582, 0.7253, 0.8614], ["O", 0.4144, 0.875, 0.9747], ["In", 0.0059, 0.7323, 0.4834], ["In", 0.301, 0.4611, 0.6725], ["In", 0.6455, 0.1152, 0.6052], ["O", 0.1093, 0.4654, 0.5432], ["In", 0.5785, 0.1082, 0.7679], ["O", 0.7183, 0.2525, 0.8936], ["O", 0.0905, 0.0981, 0.4529], ["In", 0.4979, 0.4855, 0.9211], ["O", 0.1269, 0.937, 0.6332], ["In", 0.8125, 0.2786, 0.7273], ["In", 0.2736, 0.7127, 0.8534], ["O", 0.9, 0.5837, 0.4821], ["O", 0.1608, 0.313, 0.4795], ["O", 0.8838, 0.3654, 0.6795], ["O", 0.7722, 0.038, 0.5546], ["O", 0.9146, 0.359, 0.456], ["O", 0.6971, 0.6135, 0.8136], ["O", 0.964, 0.6661, 0.681], ["In", 0.5437, 0.2391, 0.8734], ["In", 0.8069, 0.8579, 0.5533], ["O", 0.6485, 0.1374, 0.9717], ["O", 0.6092, 0.7917, 0.921], ["O", 0.8107, 0.7455, 0.8844], ["O", 0.7659, 0.2534, 0.6007], ["O", 0.8959, 0.3047, 0.5371], ["In", 0.5147, 0.8257, 0.5969], ["In", 0.3052, 0.2886, 0.9292], ["In", 0.7104, 0.3474, 0.5503], ["In", 0.7363, 0.3838, 0.6425], ["In", 0.9333, 0.0005, 0.6539], ["In", 0.993, 0.2243, 0.4873], ["O", 0.3306, 0.053, 0.4899], ["O", 0.7523, 0.0453, 0.647], ["O", 0.2536, 0.4919, 0.7371], ["O", 0.118, 0.8845, 0.7138], ["In", 0.4758, 0.6931, 0.6695], ["O", 0.7195, 0.4145, 0.7582], ["In", 0.2972, 0.0554, 0.8756], ["O", 0.6588, 0.3082, 0.6886], ["In", 0.4767, 0.8755, 0.8266], ["In", 0.4404, 0.8301, 0.9168], ["O", 0.3514, 0.3628, 0.9819]]}, "definitions": "The barrier for holes is the channel's valence edge less the insulator's, and that for electrons is the insulator's conduction edge less the channel's. By our own rule, the glass's valence edge passes over one filled level for every 20 anions, which in oxides usually puts it 0.2 to 0.7 eV under the highest, and with nitrogen can put it further. Its conduction edge passes over up to as many empty levels that are spread over fewer than ten atoms.", "notes_on_the_results": {"why_null": "Most of this design's stacks have no gap, so charge can cross their interfaces and pin the line-up. The mean barriers are left null, as are those of each stack with no gap."}, "run_times": ["r²SCAN and HSE06 on the channel's crystal in our DFT code (8 atoms): 28 s on 16 vCPUs (AMD EPYC).", "melt, quench and vibrations of the glass with PET-MAD, 6 runs (115 atoms): 1,498 to 3,510 s each on 4 vCPUs (AMD EPYC, Intel Xeon).", "r²SCAN relaxation of the glass in our DFT code, 6 runs (115 atoms): 99 to 531 s each on 16 vCPUs (AMD EPYC, Intel Xeon).", "levels of the glass in our DFT code, once with HSE06 and twice with dielectric-dependent PBE0, 6 runs (115 atoms): 359 to 813 s each on 16 vCPUs (AMD EPYC, Intel Xeon).", "melt and quench of the insulator on the channel with PET-MAD, 10 runs (260 atoms): 1,040 to 4,468 s each on 16 vCPUs (AMD EPYC, Intel Xeon).", "r²SCAN relaxation of the stack in our DFT code, 10 runs (260 atoms): 276 to 1,397 s each on 16 vCPUs (AMD EPYC, Intel Xeon)."]}